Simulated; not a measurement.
{"formula": "AgMg2Nb2O8", "space_group": "P-1", "property": "band gap", "method": {"name": "HSE06, without phonons or spin–orbit coupling", "program": "dft", "known_error": "We have no test on such magnets, and in our tests on 44 magnetic insulators of 3d metals HSE06 missed the measured gap by 0.7 eV on average."}, "notes": ["Whether the gap is direct is judged in the zone of the magnetic cell, which is twice as large as the crystal's primitive cell and folds its bands.", "The remaining notes are on the crystal's structure and ground state.", "r²SCAN can choose the wrong magnetic order, or give one to a crystal that really has none."], "values": {"band_gap_eV": 2.09, "gap_type": "indirect, but nearly direct", "least_direct_gap_eV": 2.11, "sizes_of_the_largest_moments_within_atomic_spheres_μB": {"Ag": 0.54, "O": 0.15}}, "structure": {"cell": {"a": 5.154, "b": 6.081, "c": 10.176, "alpha": 103.83, "beta": 91.02, "gamma": 90.75}, "sites": [["Ag", "2i", 0.249, 0.3392, 0.5014], ["Mg", "2i", 0.2481, 0.5891, 0.9565], ["Mg", "2i", 0.2542, 0.1295, 0.0398], ["Nb", "2i", 0.2345, 0.9722, 0.7426], ["Nb", "2i", 0.2641, 0.6952, 0.2543], ["O", "2i", 0.05, 0.9057, 0.1209], ["O", "2i", 0.0635, 0.2125, 0.6588], ["O", "2i", 0.0779, 0.7327, 0.6286], ["O", "2i", 0.1205, 0.444, 0.1133], ["O", "2i", 0.3782, 0.8485, 0.8866], ["O", "2i", 0.4158, 0.5403, 0.3708], ["O", "2i", 0.4439, -0.0116, 0.3406], ["O", "2i", 0.4537, 0.3053, 0.8837]], "relaxed_in": "r²SCAN", "starting_structure": "a calculated one from the Materials Project"}, "ground_state": {"method": "r²SCAN", "program": "dft", "energy_above_hull_meV_per_atom": 69, "band_gap_eV": 0.77, "magnetic_order": "antiferromagnetic"}, "run_times": {"this_property": ["HSE06 single point with band energies (52 atoms, 12 k-points, bands at 7 k-points, spin-polarised): 97 s on 32 vCPUs (AMD EPYC)."]}}